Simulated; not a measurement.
{"film": "amorphous In–Ga oxide (In:Ga = 2:1)", "defect": "one H in an oxygen vacancy", "method": "Plane-wave PAW DFT in VASP 6.6.1, with the potentials In_d, Ga_d_GW, Zn, O and H, at 450 eV, in a periodic amorphous cell of about 72 metal atoms, made self-consistent at the one k-point (¼, ¼, ¼). Each run begins with a rough one in PBEsol, which in a charged cell gives a BRMIX warning, as it starts from neutral atoms. Every run is a single point at a structure that r²SCAN relaxed in our DFT code, in a cell that a learned potential had quenched. A defect's structure is a minimum from a search about one site. It needn't be the lowest there, nor its charge the stable one. The cell has one defect for about 100 O, and a uniform background cancels any charge. Its O are matched to the perfect film's by the least movement, which also names any vacant site, and a distance from the defect is from the nearest of that site and its H. r²SCAN and LAK are meta-GGAs, and HSE06 is a screened hybrid. A quadrupole coupling, as NMR sees it, is C_Q = eQV_zz/h, where V_zz is the largest principal value in size of the electric field gradient at the nucleus, with the atoms at rest and no spin. η is that tensor's asymmetry, from 0 to 1, and near 1 the sign of C_Q means little. Q is 2.85783 for ²H, −25.58 for ¹⁷O, 772 for ¹¹⁵In, 107 for ⁷¹Ga and 122 for ⁶⁷Zn, in mb (Pyykkö, Mol. Phys. 116, 1328, 2018), the last good to 8%. The cores are frozen, so their polarisation is left out. The atoms described are any H, any hydroxyl's O, the nearest metal to any H on metal and, where electrons are trapped, the nearby metal or pair of metals whose spheres gain most s electrons in r²SCAN. Beside an H, those must also match the metals that hold the electrons in our DFT code. If that leaves no O or no metal, the most changed one is added, which is that within 4 Å whose 1s level the defect moves most, up or down. In, Ga and Zn count as bonded to O within 2.65, 2.35 and 2.5 Å, and to H within 2.45, 2.2 and 2.25, and H to O within 1.3.", "film's_making": "The film is modelled by 8 cubic, periodic and stoichiometric cells of 180 atoms, with no surface and no hydrogen of their own. A learned potential cooled each from a melt, at 10 K/ps from 1,900 to 700 K, at no pressure. r²SCAN relaxed the cells to zero pressure, though a cube keeps a shear stress of about 1 GPa, and aged them: it put a vacancy (neutral, and +2) or a proton at each O, or a hydride beside each metal atom, relaxed, undid that and relaxed again, and kept any form that was over 0.04 eV lower with no O–O or metal–metal bond. A wider search can still find lower ones. A sputtered or ALD film isn't made so, and its structure may differ.", "known_errors": "Against PySCF's r²SCAN with all electrons in 11 small molecules, the gradients at In, Ga and Zn were on average 10 to 12% too small with the usual potentials, and 2 to 4% with semicore ones, which free the next s and p shells. With either they were about 4% too small at O, and 3% too large at H. In four cells of amorphous InGaZnO₄, semicore potentials raised In's by 10%, Ga's by 9% and Zn's by 4%. No value here is corrected for that. In five defects' cells with the usual potentials, a cutoff of 600 eV or four k-points moved an element's in r²SCAN by under 1% on average. No larger cell was tried, and no second code has repeated a film.", "lab_check": "Against seven measured couplings of Zn, Ga and O in crystalline oxides and hydroxides, r²SCAN's median miss was 20%, which misses our bar of 15%, LAK's 20% and HSE06's 18%. r²SCAN's were 20 to 26% too small at three Ga, 43% at the one Zn, and up to 17% too large at three O. With semicore potentials, which we tried afterwards, its median miss was 18%. We found none at In or H, or in a film.", "series": "Quadrupole couplings: single H atoms in oxygen vacancies in amorphous In–Ga oxide (In:Ga = 2:1)", "cell": {"name": "cell 5, site 170, from a later search", "atoms_with_no_defect": "In48 Ga24 O108", "side_Å": 13.2, "film's_density_g/cm³": 6.44}, "charge": "−1", "hydrogen_is": "H on metal", "metals_about_the_vacant_site_in_the_perfect_film": "InGa2", "atoms_within_4_Å_of_the_defect_or_described_below,_by_their_numbers_in_this_cell,_xyz_in_Å": "the vacant site: -0.02 0.44 -1.44; H 179: 0.00 0.00 0.00; In 9: 1.36 -0.18 -1.60; Ga 68: -1.56 -0.17 -0.12; Ga 70: -0.21 0.65 -3.52; O 138: 0.93 0.44 2.18; O 129: -1.99 1.10 1.45; O 109: -1.69 -1.70 -1.29; O 95: -2.72 0.89 -1.18; O 113: 2.66 0.72 -0.15; O 88: -2.23 -1.45 1.18; O 81: -0.43 3.44 -1.18; Ga 60: 2.16 1.65 1.37; O 126: 2.18 -1.97 0.83; O 163: -0.79 2.43 -3.69; Ga 62: 1.53 -1.25 2.46; O 119: -1.65 -0.38 -4.08; In 21: -2.20 2.73 -2.08; O 103: 1.40 -2.47 -1.86; O 112: 2.28 2.57 -2.72; Ga 50: -1.74 -1.99 -3.08; In 28: -0.52 1.78 2.89; O 91: 1.25 0.26 -4.66; Ga 69: 1.35 -3.24 -0.20; O 149: 3.35 -0.12 -2.60; O 142: 0.80 3.12 1.80; In 0: 0.68 3.93 -2.87; Ga 59: -2.82 -0.37 2.64", "about_this_form": ["This form is a minimum in r²SCAN, but not in HSE06. Relaxing it in HSE06 in our DFT code led to another structure, with a move of 0.6 Å. All values here, HSE06's included, are at r²SCAN's structure.", "A wider search in r²SCAN has since found a lower form at this site and charge.", "In r²SCAN this form's highest filled level lies over the conduction edge or within 0.3 eV of it, so in a larger cell the band may take its electrons.", "Its H is bonded as at charge +1, and metals nearby trap the two further electrons. Except in Ga-rich films with no In, such forms nearly always lie over their site's form at +1 in HSE06, even with the Fermi level at the conduction edge."], "nuclei": [{"nucleus": "²H of atom 179", "is": "an H on metal", "neighbours_(and_how_many_O_each_metal_has)": "Ga at 1.57 Å (4 O), In at 2.10 Å (3 O); nearest O at 2.41 and 2.69 Å", "C_Q_MHz": {"r²SCAN": 0.079, "LAK": 0.082, "HSE06": 0.08}, "η": {"r²SCAN": 0.13, "LAK": 0.14, "HSE06": 0.13}}, {"nucleus": "¹⁷O of atom 126", "is": "the most changed O within 4 Å", "neighbours_(and_how_many_O_each_metal_has)": "Ga at 1.84 Å (4 O), Ga at 1.89 Å (4 O), In at 2.18 Å (5 O)", "from_the_defect_Å": 3.05, "in_the_perfect_film": "Ga at 1.87 Å (4 O), Ga at 1.94 Å (4 O), In at 2.29 Å (5 O), In at 2.42 Å (5 O)", "moved_from_there_Å": 0.15, "in_the_perfect_film_in_r²SCAN": {"C_Q_MHz": 2.43, "η": 0.75}, "C_Q_MHz": {"r²SCAN": 5.17, "LAK": 4.87, "HSE06": 5.33}, "η": {"r²SCAN": 0.31, "LAK": 0.3, "HSE06": 0.32}}, {"nucleus": "⁷¹Ga of atom 68", "is": "the nearest metal to an H on metal", "neighbours": "O at 1.90, 1.93, 1.94 and 2.06 Å; H at 1.57 Å; nearest metal Ga at 3.04 Å", "from_the_defect_Å": 1.57, "in_the_perfect_film": "O at 1.88, 1.89, 1.92, 1.97 and 2.10 Å; nearest metal Ga at 3.16 Å", "moved_from_there_Å": 0.25, "in_the_perfect_film_in_r²SCAN": {"C_Q_MHz": -16.4, "η": 0.63}, "C_Q_MHz": {"r²SCAN": -15.0, "LAK": -14.9, "HSE06": -15.2}, "η": {"r²SCAN": 0.37, "LAK": 0.36, "HSE06": 0.37}}, {"nucleus": "¹¹⁵In of atom 9", "is": "a metal with a share of the trapped electrons", "neighbours": "O at 2.14, 2.24 and 2.30 Å; H at 2.10 Å; nearest metal Ga at 2.62 Å", "from_the_defect_Å": 1.52, "in_the_perfect_film": "O at 2.06, 2.09, 2.13, 2.15 and 2.42 Å; nearest metal Ga at 3.07 Å", "moved_from_there_Å": 0.66, "s_electrons_gained_in_r²SCAN": 0.16, "in_the_perfect_film_in_r²SCAN": {"C_Q_MHz": 260, "η": 0.46}, "C_Q_MHz": {"r²SCAN": -339, "LAK": -353, "HSE06": -362}, "η": {"r²SCAN": 0.41, "LAK": 0.37, "HSE06": 0.37}}, {"nucleus": "⁷¹Ga of atom 70", "is": "a metal with a share of the trapped electrons", "neighbours": "O at 1.85, 1.88 and 1.90 Å; nearest metal In at 2.62 Å", "from_the_defect_Å": 2.1, "in_the_perfect_film": "O at 1.82, 1.85, 1.87 and 1.94 Å; nearest metal Ga at 3.16 Å", "moved_from_there_Å": 0.23, "s_electrons_gained_in_r²SCAN": 0.09, "in_the_perfect_film_in_r²SCAN": {"C_Q_MHz": 14.0, "η": 0.38}, "C_Q_MHz": {"r²SCAN": -10.7, "LAK": -12.0, "HSE06": -11.2}, "η": {"r²SCAN": 0.59, "LAK": 0.46, "HSE06": 0.57}}], "other_atoms_within_4_Å": {"columns": "the atom (and its neighbours), its distance from the defect in Å, C_Q in MHz in the perfect film in r²SCAN, the same here in r²SCAN, LAK and HSE06, and η here in r²SCAN", "rows": ["O 138 (InGa2) 2.41 4.21 5.72 5.38 5.90 0.63", "O 129 (In2Ga2) 2.70 3.01 1.60 1.46 1.73 0.79", "O 109 (InGa2) 2.71 -4.17 -4.42 -4.24 -4.57 0.86", "O 95 (In3Ga) 2.75 4.54 5.01 4.76 5.16 0.31", "O 113 (In2Ga) 2.76 4.69 5.21 4.89 5.43 0.32", "O 88 (In2Ga2) 2.91 1.57 1.62 1.47 1.78 0.41", "O 81 (In3) 3.04 5.62 4.62 4.20 4.90 0.08", "Ga 60 (5 O) 3.04 13.5 14.3 14.4 14.8 0.55", "O 163 (In3Ga, was In2Ga) 3.10 3.33 2.94 2.81 3.00 0.45", "Ga 62 (4 O) 3.15 26.8 21.3 21.4 22.2 0.74", "O 119 (InGa2) 3.20 5.57 5.35 5.02 5.55 0.63", "In 21 (5 O) 3.23 -149 -186 -184 -197 0.73", "O 103 (In2Ga) 3.26 5.40 5.19 4.89 5.44 0.05", "O 112 (In3) 3.39 5.44 5.38 5.06 5.65 0.30", "Ga 50 (4 O, was 5 O) 3.39 14.9 -17.6 -17.7 -18.2 0.89", "In 28 (6 O) 3.44 240 209 207 220 0.70", "O 91 (In2Ga) 3.46 4.45 4.57 4.37 4.79 0.10", "Ga 69 (4 O) 3.52 -22.1 -21.4 -21.5 -22.4 0.99", "O 149 (In4) 3.61 -1.41 1.40 1.33 1.49 0.82", "O 142 (In3Ga) 3.69 2.72 2.67 2.47 2.85 0.83", "In 0 (6 O) 3.84 322 336 332 351 0.23", "Ga 59 (5 O) 3.88 19.6 14.7 14.8 15.3 0.73"]}, "run_times": ["r²SCAN ground state, with core levels and field gradients, in VASP, 2 runs (180 atoms): 672 to 934 s each on 16 vCPUs (AMD EPYC).", "LAK ground state, with core levels and field gradients, in VASP (180 atoms): 1,010 s on 16 vCPUs (AMD EPYC).", "HSE06 ground state, with core levels and field gradients, in VASP (180 atoms): 3,838 s on 16 vCPUs (AMD EPYC)."]}